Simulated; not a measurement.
{"subject": "A step of wet etching: the Si–Si bond of SiF₃–Si(SiH₃)(GeH₃)₂, attacked in water by peracetic acid, as an oxidant, with 3 further water molecules", "context": "The cluster is a free molecule that stands for one site of SiGe, with no lattice to hold it. The etchant is met in mixtures of HF, H₂O₂ and acetic acid. Clusters and etchants are crossed systematically, so this needn't be a workable etch, and one step's rate isn't a film's etch rate.", "cluster_smiles": "F[Si:1](F)(F)[Si:2]([SiH3])([GeH3])[GeH3]", "etchant_smiles": "[OH:3][O:4]C(C)=O", "numbered_atoms": "1 is the centre, 2 leaves it, and 3 or an atom like it attacks, and parts from 4. Protons on N, O, S and halogens are free to move, so the names are of the starting forms.", "total_charge": 0, "method": {"search": "A learned potential (OrbMol-v2), with a correction for the solvent that we fitted to DFT, searched at random for the complexes, intermediates and saddles, with protons passing directly or by way of the other molecules. It kept only paths on which the named etchant breaks the named bond, though a water may bind the centre too, and which leave the cluster's other bonds whole. So an attack by another of the molecules, on another bond or on a capping group may be faster. Most of that search ran on a quicker network that we taught to copy the potential, which then refined the lowest. All structures are closed shells, so no path by way of radicals, or of the solid's own electrons and holes, was searched.", "structures_and_vibrations": "B3LYP-D4 in PySCF, in a C-PCM continuum of water with SMD's radii (but at least 2 Å for metals), then converged the lowest candidates, followed each saddle downhill to both its ends by relaxations in short steps, and gave the vibrations, by differences of its forces. Its basis is def2-SVP on H to F, and def2-TZVP on heavier atoms without the main groups' f functions, with diffuse functions on N, chalcogens and halogens. Every structure, vibration and energy here is from DFT or beyond. ", "energies": "Final energies are single points by PySCF, in the def2-TZVPD basis with density fitting, in SMD's continuum of water at 25 °C, with SMD18's radii for Br and I and at least 2 Å for each metal. Elements past Kr have def2's scalar-relativistic core potentials, and there is no other relativity, no spin–orbit coupling and no counterpoise correction. The second continuum is C-PCM, with 1.2 times the van der Waals radii (1.32 Å for H, and at least 2.4 Å for metals) and no surface tensions. The values in a vacuum are on the same structures. There most ions with two or more negative charges don't bind their last electrons, which only the basis holds in. CCSD(T) is a composite estimate of its basis limit in a vacuum, with ωB97M-V's solvation energy added: Hartree–Fock in quadruple zeta, MP2's correlation extrapolated from triple and quadruple zeta (both by PySCF), and Psi4's DLPNO-CCSD(T) less its local MP2 in triple zeta, with its normal cut-offs, but for a tight one on pairs and looser ones on triples. The bases are jun-cc-pV(n+d)Z for H, B to F and Al to Cl, cc-pwCVnZ for the d block, and aug-cc-pwCVnZ less its highest diffuse shell for the heavier p block, with core potentials from Cu on. The d block's outer cores and the heavier p block's d shells are correlated, and other cores are frozen. On 14 small reactions of ours, the local approximation was 0.014 eV (0.6% of their mean size) from canonical CCSD(T) on average, and at most 0.04 eV (3%), and bound every complex a little too weakly.", "charges_and_bond_orders": "Charges, Wiberg's bond orders (both in intrinsic atomic orbitals) and frontier levels are ωB97M-V's in SMD. Atoms are numbered by their lines in that point's own structure, and angles are in degrees.", "free_energies": "A free energy adds to each method's energy the zero-point and thermal terms of a rigid rotor and harmonic oscillator, with Grimme's free-rotor entropy for soft modes, at 1 mol/L. Each state is the lowest arrangement that was found for it, with no symmetry number or entropy of conformers, so values are for one bond. Changes of conformer and of hydrogen bonds, the moves of protons away from an intermediate's centre or within the reactants' and products' complexes, and a metal's uptake of water are all taken to be fast.", "barriers_and_rates": "The barrier is the largest rise in free energy along the path, from the separate reactants, their complex, or any intermediate that is reached before that rise's top. B3LYP-D4, with estimated thermal terms, judges which minima off the path are so reached. But where such a minimum seemed deep enough to raise the barrier, and its way in lay within about 30 kJ/mol of that top, ωB97M-V at 25 °C settles it for all methods. Every method's barrier is along the path that is lowest by ωB97M-V, which needn't be its own lowest. Rates are Eyring's, with no tunnelling or recrossing. The continuum is that of pure water at 25 °C at every temperature, which is a rough stand-in for a hot or concentrated bath, and its own entropy is counted in the energy. Bringing molecules together costs a gas's entropy here, so a barrier from the separate reactants probably grows too fast with temperature, by roughly 15 kJ/mol in 100 K, and these rates give no reliable activation energy."}, "known_errors": "These calculations missed their check against measurements, in every method. On 31 measured rates of molecules in water, ωB97M-V's barriers are 13 kJ/mol (17%) off on average, which is over a hundredfold in rate. It orders 49 of 53 clearly different pairs of molecules' rates rightly, but its differences are about as far off as the measured ones are large. Against 19 etch rates of Si, Ge and their compounds, each taken as one site's barrier, it's 27 kJ/mol (30%) off, and orders only 16 of 21 clear pairs rightly, so it doesn't predict selectivities. Its 22 activation energies are 30 kJ/mol (51%) too low on average. No molecule tested an oxidation, fluoride's attack on Si, or any bond of Si or Ge but Si–O, and nothing tested HfO₂, ZrO₂, a low-k film or any III–V compound but AlN. For Si–Si and Si–H bonds, ωB97M-V's barriers are 4 kJ/mol (5%) off on average against five etch rates of silicon, in baths with no oxidant. In our oxidations by peroxides, ωB97M-V is on average 14 kJ/mol (about 12% of the barrier) above CCSD(T) at 100 highest saddles whose O–O is over 1.7 Å, by up to 49, but on average level with it at 292 shorter ones. So a barrier with a long O–O is probably too high, and its choice between two mechanisms with unlike O–O lengths is unreliable. The products' complex is the lowest oxidised form that was found, which may lie further steps beyond the last saddle. In our own tests, three new searches in place of the one, with an earlier and less thorough way of following them up, moved 102 barriers by 4 kJ/mol (6%) on average, 13 of them by over 10, and by at most 26. Converging and vibrating the structures again in a triple-zeta basis on every atom moved 21 smaller cases' barriers by 1.2 kJ/mol (1.4%) on average, and by at most 4. The forces leave out the grid's response. Adding it, on a finer grid, moved 34 structures' free energies by 0.3 kJ/mol on average (0.4% of a typical barrier), and by at most 3.", "separate_reactants": {"about": "The zero of every level is the cluster alone at 1 mol/L, and the etchant together with its waters at 1 mol/L, each in the continuum.", "cluster": {"centre": "Si2", "centre's_charge": 1.71, "centre's_neighbours": [{"atoms": "Si2–Si5", "group": "Si(Ge)(Ge)(Si), which leaves", "length_ang": 2.312, "bond_order": 0.93, "charge": -0.2}, {"atoms": "Si2–F1", "group": "F", "length_ang": 1.607, "bond_order": 0.65, "charge": -0.57, "hydrogen_bonds_accepted": 0, "angle_from_the_leaving_atom": 114}, {"atoms": "Si2–F3", "group": "F", "length_ang": 1.607, "bond_order": 0.65, "charge": -0.58, "hydrogen_bonds_accepted": 0, "angle_from_the_leaving_atom": 114}, {"atoms": "Si2–F4", "group": "F", "length_ang": 1.607, "bond_order": 0.65, "charge": -0.58, "hydrogen_bonds_accepted": 0, "angle_from_the_leaving_atom": 114}], "highest_filled_eV": -9.778, "lowest_empty_eV": 0.845, "imaginary_modes_counted_as_real_per_cm": ["30i"]}, "etchant_with_its_waters": {"molecules": "C₂H₄O₃ + 3 H₂O", "highest_filled_eV": -11.032}}, "mechanism": "oxidation in several steps", "lowest_path_found": [{"point": "the reactants' complex", "molecules": "Ge₂Si₃H₉F₃ + C₂H₄O₃ + 3 H₂O", "free_energy_at_25_C_kJ_per_mol": {"ωB97M-V": 22.4, "PBE0-D3(BJ)": 29.8, "r²SCAN-D4": 24.7, "LC-ωPBE-D3(BJ)": 25.8, "ωB97M-V in C-PCM": 29.5}, "energy_without_thermal_terms_by_ωB97M-V_kJ_per_mol": -35.9, "centre": "Si2", "centre's_charge": 1.69, "centre's_neighbours": [{"atoms": "Si2–Si5", "group": "Si(Ge)(Ge)(Si), which leaves", "length_ang": 2.317, "bond_order": 0.93, "charge": -0.18}, {"atoms": "Si2–F1", "group": "F", "length_ang": 1.618, "bond_order": 0.63, "charge": -0.58, "hydrogen_bonds_accepted": 0, "angle_from_the_leaving_atom": 110}, {"atoms": "Si2–F3", "group": "F", "length_ang": 1.607, "bond_order": 0.64, "charge": -0.57, "hydrogen_bonds_accepted": 0, "angle_from_the_leaving_atom": 117}, {"atoms": "Si2–F4", "group": "F", "length_ang": 1.606, "bond_order": 0.64, "charge": -0.57, "hydrogen_bonds_accepted": 0, "angle_from_the_leaving_atom": 117}]}, {"point": "saddle 1", "what": "Between the two ends of its descents, Si2–O9 forms and H32 moves from O9 to O15.", "unstable_mode_per_cm": "255i", "that_mode_mostly_changes": ["O15–H32", "O9–H32"], "free_energy_at_25_C_kJ_per_mol": {"ωB97M-V": 35.9, "PBE0-D3(BJ)": 39.4, "r²SCAN-D4": 31.0, "LC-ωPBE-D3(BJ)": 35.1, "ωB97M-V in C-PCM": 45.0}, "energy_without_thermal_terms_by_ωB97M-V_kJ_per_mol": -22.6, "centre": "Si2", "centre's_charge": 1.67, "centre's_neighbours": [{"atoms": "Si2–Si5", "group": "Si(Ge)(Ge)(Si), which leaves", "length_ang": 2.331, "bond_order": 0.9, "charge": -0.18}, {"atoms": "Si2–F1", "group": "F", "length_ang": 1.66, "bond_order": 0.56, "charge": -0.61, "hydrogen_bonds_accepted": 0, "angle_from_the_leaving_atom": 98}, {"atoms": "Si2–F3", "group": "F", "length_ang": 1.624, "bond_order": 0.61, "charge": -0.58, "hydrogen_bonds_accepted": 0, "angle_from_the_leaving_atom": 123}, {"atoms": "Si2–F4", "group": "F", "length_ang": 1.622, "bond_order": 0.62, "charge": -0.58, "hydrogen_bonds_accepted": 0, "angle_from_the_leaving_atom": 120}, {"atoms": "Si2–O9", "group": "OH(O)", "length_ang": 2.104, "bond_order": 0.28, "charge": -0.4, "hydrogen_bonds_accepted": 0, "angle_from_the_leaving_atom": 90}], "other_changing_bonds": [{"atoms": "O9–H32", "length_ang": 1.147, "bond_order": 0.48}, {"atoms": "O15–H32", "length_ang": 1.274, "bond_order": 0.36}]}, {"point": "intermediate 1", "what": "an adduct", "molecules": "Ge₂Si₃C₂H₁₂O₃F₃⁻ + H₃O⁺ + 2 H₂O", "free_energy_at_25_C_kJ_per_mol": {"ωB97M-V": 26.6, "PBE0-D3(BJ)": 27.5, "r²SCAN-D4": 16.5, "LC-ωPBE-D3(BJ)": 27.9, "ωB97M-V in C-PCM": 50.5}, "energy_without_thermal_terms_by_ωB97M-V_kJ_per_mol": -41.5, "centre": "Si2", "centre's_charge": 1.68, "centre's_neighbours": [{"atoms": "Si2–Si5", "group": "Si(Ge)(Ge)(Si), which leaves", "length_ang": 2.359, "bond_order": 0.84, "charge": -0.19}, {"atoms": "Si2–F1", "group": "F", "length_ang": 1.691, "bond_order": 0.52, "charge": -0.63, "hydrogen_bonds_accepted": 0, "angle_from_the_leaving_atom": 91}, {"atoms": "Si2–F3", "group": "F", "length_ang": 1.653, "bond_order": 0.58, "charge": -0.58, "hydrogen_bonds_accepted": 1, "angle_from_the_leaving_atom": 126}, {"atoms": "Si2–F4", "group": "F", "length_ang": 1.636, "bond_order": 0.6, "charge": -0.59, "hydrogen_bonds_accepted": 0, "angle_from_the_leaving_atom": 125}, {"atoms": "Si2–O9", "group": "O(O)", "length_ang": 1.819, "bond_order": 0.49, "charge": -0.51, "hydrogen_bonds_accepted": 1, "angle_from_the_leaving_atom": 85}]}, {"point": "saddle 2", "what": "Between the two ends of its descents, Si5–O9 forms, Si2–Si5 breaks, O9–O10 breaks and H31 moves from O15 to O13.", "unstable_mode_per_cm": "415i", "that_mode_mostly_changes": ["O9–O10", "Si5–O9"], "free_energy_at_25_C_kJ_per_mol": {"ωB97M-V": 41.5, "PBE0-D3(BJ)": 33.8, "r²SCAN-D4": 2.8, "LC-ωPBE-D3(BJ)": 57.4, "ωB97M-V in C-PCM": 49.8}, "energy_without_thermal_terms_by_ωB97M-V_kJ_per_mol": -16.3, "centre": "Si2", "centre's_charge": 1.75, "centre's_neighbours": [{"atoms": "Si2–Si5", "group": "Si(Ge)(Ge)(Si), which leaves", "length_ang": 2.416, "bond_order": 0.69, "charge": -0.12}, {"atoms": "Si2–F1", "group": "F", "length_ang": 1.632, "bond_order": 0.6, "charge": -0.6, "hydrogen_bonds_accepted": 0, "angle_from_the_leaving_atom": 122}, {"atoms": "Si2–F3", "group": "F", "length_ang": 1.647, "bond_order": 0.58, "charge": -0.58, "hydrogen_bonds_accepted": 1, "angle_from_the_leaving_atom": 133}, {"atoms": "Si2–F4", "group": "F", "length_ang": 1.675, "bond_order": 0.53, "charge": -0.62, "hydrogen_bonds_accepted": 0, "angle_from_the_leaving_atom": 89}, {"atoms": "Si2–O9", "group": "O(O)", "length_ang": 1.718, "bond_order": 0.62, "charge": -0.55, "hydrogen_bonds_accepted": 0, "angle_from_the_leaving_atom": 74}], "other_changing_bonds": [{"atoms": "Si5–O9", "length_ang": 2.558, "bond_order": 0.15}, {"atoms": "O9–O10", "length_ang": 1.622, "bond_order": 0.74}, {"atoms": "O13–H31", "length_ang": 1.565, "bond_order": 0.16}]}, {"point": "the products' complex", "molecules": "Ge₂Si₃H₁₁O₂F₃ + C₂H₄O₂ + 2 H₂O", "free_energy_at_25_C_kJ_per_mol": {"ωB97M-V": -496.3, "PBE0-D3(BJ)": -471.4, "r²SCAN-D4": -483.0, "LC-ωPBE-D3(BJ)": -490.6, "ωB97M-V in C-PCM": -486.3}, "energy_without_thermal_terms_by_ωB97M-V_kJ_per_mol": -569.0, "centre": "Si2", "centre's_charge": 2.02, "centre's_neighbours": [{"atoms": "Si2–Si5", "group": "Si(Ge)(Ge)(O)(Si), which leaves", "length_ang": 3.081, "bond_order": 0, "charge": 0.57}, {"atoms": "Si2–F1", "group": "F", "length_ang": 1.672, "bond_order": 0.55, "charge": -0.62, "hydrogen_bonds_accepted": 0}, {"atoms": "Si2–F3", "group": "F", "length_ang": 1.626, "bond_order": 0.6, "charge": -0.59, "hydrogen_bonds_accepted": 0}, {"atoms": "Si2–F4", "group": "F", "length_ang": 1.624, "bond_order": 0.61, "charge": -0.59, "hydrogen_bonds_accepted": 0}, {"atoms": "Si2–O9", "group": "OH₂", "length_ang": 1.862, "bond_order": 0.43, "charge": -0.72, "hydrogen_bonds_accepted": 0}, {"atoms": "Si2–O16", "group": "O(Si)", "length_ang": 1.634, "bond_order": 0.72, "charge": -1.01, "hydrogen_bonds_accepted": 0}]}], "barrier": {"at_25_C_kJ_per_mol": {"ωB97M-V": 41.5, "PBE0-D3(BJ)": 39.4, "r²SCAN-D4": 31.0, "LC-ωPBE-D3(BJ)": 57.4, "ωB97M-V in C-PCM": 50.5}, "range_over_the_methods_kJ_per_mol": 26.4, "that_range_as_percent_of_ωB97M-V's_barrier": 64, "by_ωB97M-V_it_runs": "from the separate reactants to saddle 2", "its_parts_by_ωB97M-V_kJ_per_mol": {"energy_in_a_vacuum": 25.8, "the_continuum": -42.0, "zero_point_energy": 0.8, "thermal_enthalpy": 0.5, "minus_T_times_entropy": 56.5}, "the_same_rise_by_the_structures'_B3LYP-D4_kJ_per_mol": 28.3}, "rates": [{"celsius": 25, "barrier_by_ωB97M-V_kJ_per_mol": 41.5, "log10_of_the_rate_per_second_with_1_mol_per_L_of_etchant": {"ωB97M-V": 5.5, "PBE0-D3(BJ)": 5.9, "r²SCAN-D4": 7.4, "LC-ωPBE-D3(BJ)": 2.7, "ωB97M-V in C-PCM": 3.9}, "log10_of_the_dilute_rate_constant_from_the_separate_reactants_by_ωB97M-V_L_per_mol_s": 5.5}, {"celsius": 80, "barrier_by_ωB97M-V_kJ_per_mol": 52.2, "log10_of_the_rate_per_second_with_1_mol_per_L_of_etchant": {"ωB97M-V": 5.1, "PBE0-D3(BJ)": 5.4, "r²SCAN-D4": 6.6, "LC-ωPBE-D3(BJ)": 2.8, "ωB97M-V in C-PCM": 3.8}}], "net_reaction": {"about": "That bond's reaction with the neutral reagent, between separate molecules in the continuum with no explicit water, each at 1 mol/L but for water, which is pure. The path's own products may differ from these, as by taking up water. Against eight measured equilibria, ωB97M-V's net reactions are 28 kJ/mol (109%) too favourable for the four in which HF replaces a borate's OH, and 6 (47%) off on average for the rest.", "smiles": "CC(=O)OO + F[Si](F)(F)[Si]([SiH3])([GeH3])[GeH3] >> CC(=O)O + F[Si](F)(F)O[Si]([SiH3])([GeH3])[GeH3]", "free_energy_at_25_C_kJ_per_mol": {"ωB97M-V": -503.0, "PBE0-D3(BJ)": -477.7, "r²SCAN-D4": -485.7, "LC-ωPBE-D3(BJ)": -494.3, "CCSD(T)": -514.0, "ωB97M-V in C-PCM": -505.2}, "energy_without_thermal_terms_by_ωB97M-V_kJ_per_mol": -508.2}, "other_saddles_or_held_points": {"about": "These are the structures' own B3LYP-D4 energies, with no thermal terms, above the reactants' complex. None is on the paths above.", "list": [{"between": ["the products' complex", "an adduct"], "is_a_saddle": true, "energy_kJ_per_mol": 12.8, "changing_bonds_ang": ["Si–Si 2.45", "Si–O 1.78", "Si–O 2.69", "O–O 1.59"]}, {"between": ["intermediate 1", "an adduct"], "is_a_saddle": true, "energy_kJ_per_mol": 19.5, "changing_bonds_ang": ["Si–O 2.74"]}]}, "starts_in_the_search": 8292, "series": ["SiF₃ bound to a larger piece of Si or SiGe, in which what changes is the group that leaves", "SiF₃–Si(SiH₃)(GeH₃)₂ with each etchant"], "structures_ang": {"the separate cluster": ["F -1.769 -1.882 -1.899", "Si -1.074 -0.434 -1.874", "F -0.157 -0.409 -3.194", "F -2.270 0.589 -2.202", "Si 0.058 0.033 0.086", "Si 0.587 2.317 -0.001", "Ge 2.007 -1.364 0.106", "Ge -1.454 -0.488 1.874", "H 1.434 2.602 -1.187", "H 1.330 2.685 1.231", "H -0.657 3.124 -0.083", "H 2.781 -1.103 1.412", "H 2.906 -1.032 -1.099", "H 1.586 -2.843 0.046", "H -1.766 -1.995 1.861", "H -0.783 -0.113 3.208", "H -2.760 0.312 1.714"], "the reactants' complex": ["F -3.122 0.909 -1.995", "Si -1.809 0.639 -1.088", "F -0.938 1.964 -1.348", "F -2.393 0.779 0.402", "Si -0.858 -1.393 -1.666", "Si -2.157 -2.198 -3.446", "Ge -1.053 -2.871 0.219", "Ge 1.401 -1.007 -2.366", "O 0.489 0.572 0.499", "O 1.024 -0.461 1.320", "C 0.647 -0.344 2.612", "C 1.135 -1.514 3.408", "O -0.015 0.581 3.036", "O 1.137 4.258 0.384", "O 2.494 2.011 -0.234", "O -0.741 3.112 2.019", "H -1.634 -3.521 -3.877", "H -2.106 -1.266 -4.602", "H -3.573 -2.360 -3.025", "H -2.046 -3.997 -0.136", "H 0.315 -3.497 0.538", "H -1.576 -2.122 1.456", "H 1.713 -1.921 -3.569", "H 2.380 -1.332 -1.226", "H 1.587 0.460 -2.798", "H -0.466 2.196 2.241", "H 1.556 -1.147 4.355", "H 1.877 -2.105 2.857", "H 0.264 -2.148 3.637", "H 2.083 2.901 -0.064", "H 0.453 3.876 0.992", "H 1.322 1.087 0.209", "H 2.575 1.936 -1.198", "H 1.610 4.918 0.914", "H -1.577 3.007 1.541"], "saddle 1": ["F -3.114 0.555 -1.305", "Si -1.628 0.505 -0.568", "F -1.190 1.993 -1.051", "F -2.221 0.472 0.942", "Si -0.827 -1.453 -1.546", "Si -2.264 -1.981 -3.318", "Ge -0.927 -3.207 0.090", "Ge 1.412 -1.194 -2.342", "O 0.202 0.760 0.439", "O 0.617 -0.384 1.174", "C 0.569 -0.183 2.516", "C 0.913 -1.448 3.238", "O 0.267 0.876 3.021", "O 1.572 4.272 0.313", "O 2.187 1.836 -0.426", "O -0.401 3.416 1.975", "H -1.764 -3.186 -4.032", "H -2.346 -0.863 -4.297", "H -3.634 -2.272 -2.820", "H 0.486 -3.567 0.586", "H -1.784 -2.786 1.299", "H -1.560 -4.470 -0.535", "H 1.725 -2.307 -3.364", "H 2.424 -1.293 -1.185", "H 1.595 0.170 -3.040", "H -0.451 3.899 2.814", "H 1.475 -1.199 4.147", "H 1.478 -2.139 2.602", "H -0.034 -1.931 3.530", "H 2.010 2.812 -0.228", "H 1.164 4.801 -0.389", "H 1.153 1.222 -0.005", "H 2.244 1.748 -1.392", "H 0.829 4.030 0.927", "H -0.177 2.494 2.229"], "intermediate 1": ["F -0.092 2.728 -1.874", "Si -0.354 1.108 -1.468", "F 0.955 0.646 -2.365", "F -1.692 1.025 -2.404", "Si -0.331 1.648 0.829", "Si -1.429 3.710 1.034", "Ge -1.464 0.090 2.245", "Ge 1.936 2.007 1.514", "O -0.604 -0.605 -0.907", "O -0.786 -1.560 -1.993", "C -2.011 -2.130 -1.972", "C -2.163 -3.072 -3.131", "O -2.854 -1.888 -1.135", "O 1.918 -1.715 2.674", "O 1.397 -1.931 0.168", "O 3.151 -0.735 -1.252", "H -2.730 3.691 0.312", "H -0.607 4.818 0.482", "H -1.708 4.013 2.464", "H -2.966 0.064 1.886", "H -0.926 -1.349 2.129", "H -1.343 0.528 3.723", "H 2.545 3.178 0.714", "H 1.992 2.369 3.014", "H 2.823 0.767 1.288", "H 2.547 -0.159 -1.760", "H -2.631 -4.000 -2.774", "H -1.205 -3.288 -3.619", "H -2.843 -2.600 -3.859", "H 2.402 -0.889 2.834", "H 1.099 -1.627 3.189", "H 1.571 -1.808 1.172", "H 0.572 -1.422 -0.105", "H 2.165 -1.487 -0.358", "H 3.663 -0.126 -0.694"], "saddle 2": ["F 0.570 1.082 3.366", "Si -0.130 0.976 1.895", "F 0.222 2.396 1.139", "F -1.615 1.550 2.414", "Si -1.203 -1.053 1.141", "Si 0.100 -2.708 0.137", "Ge -2.147 -1.967 3.149", "Ge -2.994 -0.431 -0.331", "O 1.097 0.066 1.109", "O 2.592 0.695 1.133", "C 3.068 0.875 -0.074", "C 4.497 1.352 -0.066", "O 2.448 0.678 -1.121", "O -0.780 3.019 -1.441", "O -0.071 0.562 -1.639", "O -0.650 -0.664 -3.820", "H 0.715 -2.236 -1.129", "H -0.731 -3.902 -0.185", "H 1.185 -3.152 1.051", "H -3.173 -0.997 3.772", "H -1.054 -2.246 4.204", "H -2.870 -3.301 2.856", "H -3.050 1.094 -0.551", "H -4.360 -0.875 0.243", "H -2.825 -1.107 -1.710", "H 0.045 -1.270 -4.125", "H 4.561 2.266 -0.676", "H 4.865 1.546 0.948", "H 5.115 0.576 -0.544", "H -1.403 -1.237 -3.599", "H 0.912 0.542 -1.386", "H -0.247 0.094 -2.528", "H -1.745 3.123 -1.484", "H -0.557 3.119 -0.496", "H -0.386 1.534 -1.653"], "the products' complex": ["F 3.253 -0.634 -0.760", "Si 1.774 -0.925 -1.484", "F 2.186 -0.019 -2.769", "F 2.042 -2.527 -1.485", "Si 1.129 0.431 1.206", "Si -0.902 1.335 1.958", "Ge 1.883 -1.233 2.755", "Ge 2.757 2.183 0.997", "O 0.226 -1.319 -2.439", "O -1.564 -2.449 -0.926", "C -2.403 -1.771 -0.328", "C -3.218 -2.305 0.809", "O -2.657 -0.511 -0.616", "O -0.069 2.926 -1.770", "O -1.359 0.728 -2.603", "O 0.873 -0.274 -0.286", "H -0.614 2.113 3.194", "H -1.897 0.285 2.292", "H -1.495 2.258 0.953", "H 0.863 -2.388 2.863", "H 2.057 -0.615 4.159", "H 3.238 -1.829 2.320", "H 2.443 3.358 1.949", "H 2.746 2.727 -0.450", "H 4.186 1.690 1.306", "H 0.864 2.734 -1.579", "H -3.071 -3.386 0.914", "H -4.282 -2.070 0.655", "H -2.898 -1.795 1.732", "H -0.449 -1.837 -1.894", "H -0.432 3.227 -0.921", "H -1.887 0.952 -3.385", "H -0.905 1.567 -2.309", "H -2.121 -0.131 -1.375", "H -0.298 -0.496 -2.684"]}, "run_times": ["search by a learned potential (OrbMol-v2) plus a model of solvation (35 atoms): 904 s on 32 vCPUs (Intel Xeon).", "convergence of saddles, with the descents to their ends, by B3LYP-D4 in C-PCM water, in PySCF, 4 runs (35 atoms): 1,673 to 3,443 s each on 16 vCPUs (AMD EPYC, Intel Xeon).", "relaxation of the lowest candidates by B3LYP-D4 in C-PCM water, in PySCF, 4 runs (35 atoms): 1,177 to 1,411 s each on 16 vCPUs (AMD EPYC, Intel Xeon).", "vibrations by B3LYP-D4 in C-PCM water, in PySCF, 12 runs (35 atoms): 886 to 1,768 s each on 32 vCPUs (AMD EPYC, Intel Xeon).", "def2-TZVPD single points in PySCF, in four functionals in SMD water, and in ωB97M-V also in C-PCM and a vacuum, 8 runs (35 atoms): 814 to 1,844 s each on 16 vCPUs (AMD EPYC, Intel Xeon).", "search by a learned potential (OrbMol-v2) plus a model of solvation, 4 runs (17 to 18 atoms): 114 to 634 s each on 16 vCPUs (AMD EPYC).", "relaxation of the lowest candidates by B3LYP-D4 in C-PCM water, in PySCF, 2 runs (17 to 18 atoms): 269 to 632 s each on 8 vCPUs (AMD EPYC, Intel Xeon).", "vibrations by B3LYP-D4 in C-PCM water, in PySCF, 3 runs (17 to 18 atoms): 214 to 455 s each on 16 vCPUs (AMD EPYC, Intel Xeon).", "relaxation of the lowest candidates by B3LYP-D4 in C-PCM water, in PySCF, 3 runs (8 to 18 atoms): 30 to 246 s each on 4 vCPUs (AMD EPYC).", "search by a learned potential (OrbMol-v2) plus a model of solvation, 2 runs (8 to 9 atoms): 22 to 279 s each on 4 vCPUs (AMD EPYC).", "vibrations by B3LYP-D4 in C-PCM water, in PySCF, 2 runs (8 to 9 atoms): 50 to 58 s each on 4 vCPUs (AMD EPYC).", "def2-TZVPD single points in PySCF, in four functionals in SMD water, and in ωB97M-V also in C-PCM and a vacuum, 5 runs (8 to 18 atoms): 44 to 442 s each on 4 vCPUs (AMD EPYC)."]}